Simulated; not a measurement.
{"formula": "Y3Al5O12", "space_group": "Ia-3d", "property": "a dopant's or impurity's charge states, levels and formation energy", "of": {"defect": "Na on Y's site"}, "series": ["Guests on Y's site in Y3Al5O12 (Ia-3d)", "Na on Y's site in different crystals"], "results": {"r²SCAN": {"method": {"name": "r²SCAN supercell at one k-point, searched from several starting structures in PBEsol, corrected for its size, and set against HSE06's band edges, with the energies of the states that are stable or nearly so from a larger supercell of 160 atoms", "program": "VASP 6.6.1 for the supercells and the alignment of the band edges, and our DFT code for the host's permittivities, gap in HSE06 and competing phases, with our own scripts for the search, the relaxations and the size correction", "known_error": "As it's run here, against 16 measured levels of s and p elements on a site (12 in Si or Ge), this method was 0.09 eV off on average, or 7% of the gap (34% at worst), where guessing mid-gap is 31% off. That passed our mark. It gave no value for 2 more. The tests of the method as it's run here weren't blind: the calculation, and our rules for which values count, were refined after results on those cases had been seen, though nothing was fitted to them. Localised holes have come out as much as 0.8 eV too deep, which for Zn in Ga₂O₃ was 108% of the measured depth. Formation energies were checked only for 8 interstitial 3d metals in Si, and were 0.43 eV (16%) from measured ones on average, and mostly too low.", "formation_energies": "They are VASP's, all raised by 0.02 eV, which is our DFT code's difference from it on single points at a charge of −2, each with its own elements. That is because VASP's PAW files here are lighter."}, "values": {"host_band_gap_in_HSE06_eV": 6.25, "stable_charges": [0, -1, -2], "further_charges_may_be_stable": true, "transition_levels": [{"charges": "0/-1", "above_valence_band_eV": null, "below_conduction_band_eV": null}, {"charges": "-1/-2", "rests_on": "the carrier's orbital in the distorted cell without it, which avoids self-interaction", "above_valence_band_eV": 2.09, "below_conduction_band_eV": 4.16, "kind": "hole localised at the defect"}], "formation_energy_with_fermi_level_at_valence_band_top_eV": {"0": null, "-1": 4.79, "-2": 6.87}, "formation_energy_with_fermi_level_in_mid_gap_eV": 0.62, "growth_for_these_energies": {"favours_the_defect": "most", "chemical_potentials_from_elements_at_0_K_eV": {"Na": -2.44, "Y": -8.43}, "in_equilibrium_with": ["O₂ gas at 1000 K and 1 bar", "solid NaAlO₂ from the Materials Project", "solid Al₂O₃ from the Materials Project"]}, "unpaired_electrons": {"-1": 1, "-2": 0}, "capture_of_a_carrier": {"charge_before": -1, "captures": "electron", "zero_phonon_line_eV": 4.16, "relaxation_energy_eV": 1.26, "mean_phonon_energy_meV": 67, "huang_rhys_factor": 18.8, "classical_barrier_to_nonradiative_capture_eV": 1.67, "emission_peak_if_radiative_eV": 2.9, "emission_width_at_300_K_eV": 0.74}}, "bader_charges": {"method": "Bader's partition of r²SCAN's density in our DFT code, on VASP's structures and spins, in units of e. They are usually much smaller than formal charges.", "by_the_cell's_charge": {"−2": {"guest": 0.88, "atom_that_it_replaces": 2.25, "nearest_neighbours": [{"element": "O", "count": 8, "mean_charge": -1.66, "in_the_perfect_crystal": -1.64}]}}}, "second_code": {"method": "Our DFT code repeated the stable states in r²SCAN as single points on VASP's structures and spins, with its own PAW files and its own energies of the elements. It then searched each for a lower electronic state, with the spin free and the atoms held. The structures, the band edges, any change in a larger supercell and any hydrogen-like estimate are taken from the first calculation, so those aren't checked. For a localised carrier only the closed shell at its structure was repeated, since its energy is taken from that.", "levels_above_valence_band": {"(−1/−2)": {"VASP_eV": 2.09, "dft_eV": 2.07, "difference_as_percent_of_the_gap": -0.3}}, "formation_energy_from_the_elements_in_mid_gap": {"VASP_eV": 6.59, "dft_eV": 6.61, "difference_as_percent": 0.3}, "search_by_charge": {"−2": "It found no state more than 0.05 eV lower."}}}, "HSE06": {"method": {"name": "HSE06 supercell at one k-point, with the atoms relaxed from where r²SCAN left them after a search in PBEsol, and from its own state with a further hole, and corrected for its size, with r²SCAN's changes of energy in a larger supercell of 160 atoms", "program": "Our DFT code, after the semilocal runs in VASP 6.6.1, with our own scripts for the search, the relaxations and the size correction", "known_error": "As it's run here, against 18 measured levels of s and p elements on a site (13 in Si or Ge), this method was 0.08 eV off on average, or 9% of the gap (36% at worst), and mostly too high, where guessing mid-gap is 32% off. That passed our mark. The tests of the method as it's run here weren't blind: the calculation, and our rules for which values count, were refined after results on those cases had been seen, though nothing was fitted to them. It usually binds a localised hole less deeply than the study in r²SCAN does."}, "values": {"host_band_gap_eV": 6.28, "stable_charges": [2, 1, 0, -1, -2], "further_charges_may_be_stable": true, "transition_levels": [{"charges": "+2/+1", "above_valence_band_eV": 0.35, "below_conduction_band_eV": 5.94}, {"charges": "+1/0", "above_valence_band_eV": 0.76, "below_conduction_band_eV": 5.52}, {"charges": "0/-1", "above_valence_band_eV": 1.09, "below_conduction_band_eV": 5.2}, {"charges": "-1/-2", "above_valence_band_eV": 1.36, "below_conduction_band_eV": 4.93}], "capture_of_a_carrier": {"charge_before": -1, "captures": "electron", "zero_phonon_line_eV": 4.93, "relaxation_energy_eV": 1.3, "mean_phonon_energy_meV": 67, "huang_rhys_factor": 19.5, "classical_barrier_to_nonradiative_capture_eV": 2.54, "emission_peak_if_radiative_eV": 3.63, "emission_width_at_300_K_eV": 0.75}}}, "DD-RSH-CAM": {"method": {"name": "DD-RSH-CAM supercell at one k-point, with the atoms relaxed from where r²SCAN left them after a search in PBEsol, and from its own state with a further hole, and corrected for its size, with r²SCAN's changes of energy in a larger supercell of 160 atoms", "program": "Our DFT code, after the semilocal runs in VASP 6.6.1, with our own scripts for the search, the relaxations and the size correction", "known_error": "As it's run here, against 16 measured levels of s and p elements on a site (13 in Si or Ge), this method was 0.10 eV off on average, or 10% of the gap (42% at worst), and mostly too high, where guessing mid-gap is 31% off. That passed our mark. It gave no value for 2 more. The tests of the method as it's run here weren't blind: the calculation, and our rules for which values count, were refined after results on those cases had been seen, though nothing was fitted to them. Localised holes have come out over 1 eV too deep, which for Li in MgO is over 150% of the measured depth."}, "values": {"host_band_gap_eV": 8.08, "stable_charges": [2, 1, 0, -1, -2], "further_charges_may_be_stable": true, "transition_levels": [{"charges": "+2/+1", "above_valence_band_eV": 1.69, "below_conduction_band_eV": 6.39}, {"charges": "+1/0", "above_valence_band_eV": 1.79, "below_conduction_band_eV": 6.29}, {"charges": "0/-1", "above_valence_band_eV": 2.51, "below_conduction_band_eV": 5.57}, {"charges": "-1/-2", "above_valence_band_eV": 2.79, "below_conduction_band_eV": 5.29}], "capture_of_a_carrier": {"charge_before": -1, "captures": "electron", "zero_phonon_line_eV": 5.29, "relaxation_energy_eV": 1.57, "mean_phonon_energy_meV": 67, "huang_rhys_factor": 23.5, "classical_barrier_to_nonradiative_capture_eV": 2.19, "emission_peak_if_radiative_eV": 3.72, "emission_width_at_300_K_eV": 0.82}}}}, "agreement": "The functionals r²SCAN, HSE06 and DD-RSH-CAM agree that this defect can turn negative (an acceptor level), but not on whether it can also turn positive (a donor level): in r²SCAN it is stable at a charge of 0, −1 and −2; in HSE06 and DD-RSH-CAM at +2, +1, 0, −1 and −2. A level counts here however deep it is, and needn't dope the crystal. In r²SCAN a state at a disputed charge isn't counted, so that difference may not be real. Further charges may be stable in each. Of the levels that can be compared, (+2/+1) differs most: HSE06 and DD-RSH-CAM put it 6% and 21% of the way up their gaps, and differ by 15% of the gap. Levels that aren't settled in r²SCAN are left out of this comparison, and may differ more. These results aren't independent: the hybrids start from r²SCAN's structures and spins, from each other's, or from their own with a further hole, and try no other charge, and r²SCAN takes HSE06's band edges. At a charge of +1 their spins differ, with a net moment of 1 μB in HSE06 and 3 μB in DD-RSH-CAM.", "formation_energy_from_the_elements_in_mid_gap": {"about": "The guest comes from its element at 0 K, and any atom that it replaces returns to its own, so no compound limits their chemical potentials. The Fermi level is in the middle of HSE06's gap, and each method has its own lowest charge there. The elements have r²SCAN's structures and magnetic orders in each method, but for weak moments and moves worth under 0.05 eV, and any change that r²SCAN found in a larger supercell is added in each, unless the notes on HSE06 say otherwise. Unless it's noted otherwise, the r²SCAN and rev-vdW-DF2 values are VASP's, shifted by our DFT code's difference from it on single points in r²SCAN. The HSE06 value comes from the same code and supercells as its levels, with no dispersion forces. The rev-vdW-DF2 value comes from single points in VASP on r²SCAN's structures and spins, at each charge within 0.5 eV of the lowest in r²SCAN. HSE06's and rev-vdW-DF2's formation energies haven't been checked against measurements. HSE06's value rests on elemental Y, and a hybrid is poorly suited to a metal with partly filled d bands.", "r²SCAN": {"program": "VASP, shifted towards our DFT code", "charge": -2, "energy_eV": 6.61}, "HSE06": {"program": "our DFT code", "charge": -2, "energy_eV": 6.6, "by_charge_with_fermi_level_at_valence_band_top_eV": {"+2": 9.33, "+1": 9.68, "0": 10.44, "−1": 11.53, "−2": 12.88}}, "rev-vdW-DF2": {"program": "VASP, shifted towards our DFT code", "charge": -2, "energy_eV": 6.4}, "agreement": {"on_the_sign": "they agree", "spread_eV": 0.21, "spread_as_percent_of_the_mean_size": 3}}, "explaining_quantities": {"about": "These are for the first supercell, and the charges that came out stable, except those whose energy is only an estimate. Each functional relaxes from the last one's structure, and stops once it's predicted to gain under 8 meV more (16 in r²SCAN, after its first step), so distances may be a few hundredths of an Å off its own minimum, or still the last one's. One k-point can split bonds that should be equal, by as much as 6% for a soft centre in a narrow gap, and so a splitting of that size doesn't show a real distortion. A guest's move off its site may be false too. Orbitals are Kohn–Sham ones at the supercell's one k-point, which misses the band edges, and count from that functional's own valence-band top with no correction for the cell's charge, so they aren't transition levels. The nearest atoms needn't all be bonded.", "host_band_edges_on_r²SCAN's_structure_with_the_mean_potentials_aligned": {"r²SCAN": {"valence_band_top_eV": 0.0, "conduction_band_bottom_eV": 5.12}, "HSE06": {"valence_band_top_eV": -0.83, "conduction_band_bottom_eV": 5.42}}, "host_static_permittivity_in_r²SCAN_principal_values": [11.2, 11.2, 11.2], "r²SCAN": {"moments_and_shares": "within VASP's atomic spheres", "nearest_atoms_of_the_replaced_atom_Å": {"O": [2.31, 2.31, 2.31, 2.31, 2.44, 2.44, 2.44, 2.44]}, "by_charge": {"-1": {"nearest_atoms_Å": {"O": [2.34, 2.34, 2.36, 2.47, 2.52, 2.53, 2.6, 2.6], "Al": [2.88]}, "guest_off_its_site_Å": 0.1, "largest_move_of_a_host_atom_Å": 0.13, "percent_of_the_trapped_carrier_on_the_guest": 0}, "-2": {"no_atom_moved_in_this_functional": true, "nearest_atoms_Å": {"O": [2.4, 2.4, 2.4, 2.4, 2.56, 2.57, 2.57, 2.58], "Al": [2.94, 2.94]}, "guest_off_its_site_Å": 0.01, "largest_move_of_a_host_atom_Å": 0.13, "the_cell's_moment_μB": 0, "highest_filled_orbital": {"eV": 0.52, "percent_on_the_guest": 0}, "lowest_empty_orbital": {"eV": 5.42, "percent_on_the_guest": 0}}}}, "HSE06": {"moments_and_shares": "Hirshfeld's and Voronoi's, in our DFT code", "nearest_atoms_of_the_replaced_atom_Å": {"O": [2.3, 2.3, 2.31, 2.31, 2.44, 2.44, 2.44, 2.44]}, "by_charge": {"+2": {"nearest_atoms_Å": {"O": [2.35, 2.35, 2.41, 2.41, 2.42, 2.42, 2.44, 2.45]}, "guest_off_its_site_Å": 0.24, "largest_move_of_a_host_atom_Å": 0.75, "the_cell's_moment_μB": 2, "moment_on_the_guest_μB": 0.02, "highest_filled_orbital": {"eV": -0.05, "percent_on_the_guest": 0}, "lowest_empty_orbital": {"eV": 1.68, "percent_on_the_guest": 2}}, "+1": {"nearest_atoms_Å": {"O": [2.29, 2.36, 2.38, 2.43, 2.45, 2.45, 2.46, 2.49]}, "guest_off_its_site_Å": 0.25, "largest_move_of_a_host_atom_Å": 0.75, "the_cell's_moment_μB": 1, "moment_on_the_guest_μB": 0.01, "highest_filled_orbital": {"eV": 0.23, "percent_on_the_guest": 1}, "lowest_empty_orbital": {"eV": 1.69, "percent_on_the_guest": 2}}, "0": {"nearest_atoms_Å": {"O": [2.32, 2.32, 2.45, 2.47, 2.47, 2.5, 2.61, 2.63]}, "guest_off_its_site_Å": 0.11, "largest_move_of_a_host_atom_Å": 0.16, "the_cell's_moment_μB": 2, "moment_on_the_guest_μB": 0.01, "highest_filled_orbital": {"eV": 0.05, "percent_on_the_guest": 1}, "lowest_empty_orbital": {"eV": 1.75, "percent_on_the_guest": 2}}, "-1": {"nearest_atoms_Å": {"O": [2.34, 2.35, 2.36, 2.48, 2.55, 2.55, 2.61, 2.61], "Al": [2.87]}, "guest_off_its_site_Å": 0.1, "largest_move_of_a_host_atom_Å": 0.16, "the_cell's_moment_μB": 1, "moment_on_the_guest_μB": 0.01, "highest_filled_orbital": {"eV": 0.38, "percent_on_the_guest": 1}, "lowest_empty_orbital": {"eV": 1.77, "percent_on_the_guest": 1}}, "-2": {"nearest_atoms_Å": {"O": [2.39, 2.39, 2.39, 2.4, 2.57, 2.57, 2.58, 2.58], "Al": [2.94, 2.94]}, "guest_off_its_site_Å": 0.0, "largest_move_of_a_host_atom_Å": 0.13, "the_cell's_moment_μB": 0, "highest_filled_orbital": {"eV": 0.44, "percent_on_the_guest": 1}, "lowest_empty_orbital": {"eV": 6.62, "percent_on_the_guest": 0}}}}, "DD-RSH-CAM": {"moments_and_shares": "Hirshfeld's and Voronoi's, in our DFT code", "nearest_atoms_of_the_replaced_atom_Å": {"O": [2.3, 2.3, 2.3, 2.3, 2.46, 2.46, 2.46, 2.46]}, "by_charge": {"+4": {"is_settled": false, "nearest_atoms_Å": {"O": [2.14, 2.24, 2.27, 2.33, 2.36, 2.46, 2.6, 3.0]}, "guest_off_its_site_Å": 0.54, "largest_move_of_a_host_atom_Å": 1.64, "the_cell's_moment_μB": 4, "moment_on_the_guest_μB": 0.02, "highest_filled_orbital": {"eV": -0.07, "percent_on_the_guest": 0}, "lowest_empty_orbital": {"eV": 4.36, "percent_on_the_guest": 3}}, "+3": {"is_settled": false, "nearest_atoms_Å": {"O": [2.18, 2.2, 2.3, 2.32, 2.34, 2.5, 2.62, 2.97]}, "guest_off_its_site_Å": 0.52, "largest_move_of_a_host_atom_Å": 1.67, "the_cell's_moment_μB": 3, "moment_on_the_guest_μB": 0.01, "highest_filled_orbital": {"eV": -0.07, "percent_on_the_guest": 1}, "lowest_empty_orbital": {"eV": 4.73, "percent_on_the_guest": 2}}, "+2": {"nearest_atoms_Å": {"O": [2.38, 2.38, 2.41, 2.41, 2.43, 2.43, 2.44, 2.44]}, "guest_off_its_site_Å": 0.22, "largest_move_of_a_host_atom_Å": 0.78, "the_cell's_moment_μB": 2, "moment_on_the_guest_μB": 0.02, "highest_filled_orbital": {"eV": -0.04, "percent_on_the_guest": 0}, "lowest_empty_orbital": {"eV": 4.51, "percent_on_the_guest": 4}}, "+1": {"nearest_atoms_Å": {"O": [2.32, 2.37, 2.38, 2.39, 2.47, 2.51, 2.59, 2.88]}, "guest_off_its_site_Å": 0.18, "largest_move_of_a_host_atom_Å": 0.26, "the_cell's_moment_μB": 3, "moment_on_the_guest_μB": 0.03, "highest_filled_orbital": {"eV": 0.03, "percent_on_the_guest": 1}, "lowest_empty_orbital": {"eV": 4.16, "percent_on_the_guest": 3}}, "0": {"nearest_atoms_Å": {"O": [2.32, 2.32, 2.48, 2.48, 2.48, 2.48, 2.66, 2.66]}, "guest_off_its_site_Å": 0.13, "largest_move_of_a_host_atom_Å": 0.17, "the_cell's_moment_μB": 2, "moment_on_the_guest_μB": 0.02, "highest_filled_orbital": {"eV": 0.05, "percent_on_the_guest": 1}, "lowest_empty_orbital": {"eV": 4.58, "percent_on_the_guest": 3}}, "-1": {"nearest_atoms_Å": {"O": [2.31, 2.35, 2.36, 2.49, 2.56, 2.59, 2.61, 2.66], "Al": [2.86]}, "guest_off_its_site_Å": 0.13, "largest_move_of_a_host_atom_Å": 0.15, "the_cell's_moment_μB": 1, "moment_on_the_guest_μB": 0.01, "highest_filled_orbital": {"eV": 0.35, "percent_on_the_guest": 1}, "lowest_empty_orbital": {"eV": 4.62, "percent_on_the_guest": 2}}, "-2": {"nearest_atoms_Å": {"O": [2.39, 2.39, 2.39, 2.39, 2.6, 2.6, 2.6, 2.61], "Al": [2.94, 2.94]}, "guest_off_its_site_Å": 0.0, "largest_move_of_a_host_atom_Å": 0.15, "the_cell's_moment_μB": 0, "highest_filled_orbital": {"eV": 0.47, "percent_on_the_guest": 1}, "lowest_empty_orbital": {"eV": 8.43, "percent_on_the_guest": 0}}}}}, "structure": {"host": {"relaxed_in": "r²SCAN", "relaxed_by": "our DFT code", "cell": {"a": 12.01}, "sites": [["Y", "24c", 0.125, 0, 0.25], ["Al", "16a", 0, 0, 0], ["Al", "24d", 0.375, 0, 0.25], ["O", "96h", 0.0307, 0.0504, 0.649]], "starting_structure": "a measured one from the Crystallography Open Database"}, "defect_in_r²SCAN": {"supercell_vectors_Å": [[6.005, 6.005, -6.005], [6.005, 6.005, 6.005], [6.005, -6.005, -6.005]], "the_16_nearest_atoms_from_the_guest_by_charge_Å": {"-1": [["O", 1.87, 1.28, -0.57], ["O", -1.94, 0.63, -1.14], ["O", 1.86, -1.25, 0.73], ["O", 0.23, -0.37, -2.43], ["O", -2.05, -0.62, 1.33], ["O", -0.35, -2.49, -0.27], ["O", 0.19, 0.38, 2.56], ["O", -0.33, 2.54, 0.46], ["Al", 2.88, 0.01, 0.09], ["Al", -3.08, 0.05, 0.0], ["Al", -1.53, 0.0, -2.89], ["Al", 1.43, -2.96, 0.08], ["Al", 1.44, 2.99, 0.08], ["Al", -1.52, 0.04, 3.15], ["Y", 1.44, 1.48, -2.85], ["Al", 1.45, -1.5, -2.94]], "-2": [["O", -1.93, -0.66, 1.26], ["O", 1.93, 1.26, -0.66], ["O", 1.93, -1.27, 0.65], ["O", -1.93, 0.65, -1.27], ["O", 0.28, 0.38, 2.52], ["O", -0.28, 2.53, 0.37], ["O", -0.28, -2.53, -0.38], ["O", 0.28, -0.38, -2.53], ["Al", -2.94, 0.0, -0.01], ["Al", 2.94, 0.0, -0.01], ["Al", -1.49, -0.01, 2.97], ["Al", 1.49, 2.97, -0.01], ["Al", -1.49, 0.0, -2.98], ["Al", 1.49, -2.98, 0.0], ["Y", 1.49, -1.48, 2.94], ["Y", -1.49, 2.94, -1.48]]}}}, "notes": {"on all the methods": ["Charges from +4 to −2 were calculated, in a supercell of 80 atoms whose images lie 10.4 Å apart. There, at one mean-value k-point, away from Γ, VASP relaxed 113 defect structures with PBEsol, and then, with r²SCAN, the best at each charge that the defect held. A relaxation stops, often at its first step in the second functional, once it is predicted to gain under 4 meV more in the first or 8 meV in the second (16 after its first step), and that gain is counted. One that runs out of steps may have up to 50 meV left. The size correction (after Kumagai and Oba) uses a static permittivity of 11.2. Of the structures in PBEsol, 60 began from random distortions, at charges of +4, +3, +2, +1, 0, −1 and −2, and 31 of these came to no usable end. Where PBEsol left other forms near the best there, the lowest few were relaxed in r²SCAN too. Last, six in PBEsol began from the best structure of a nearby charge. That stage found no clearly lower state that is counted.", "Only the nearest neighbours are listed, so longer bonds may be left out.", "Every value leaves out spin–orbit coupling, which in r²SCAN hardly changes the host's gap.", "The host was relaxed with its symmetry kept. On a coarser k-mesh that both codes took, VASP's gap with the supercell's PAW files differs from our DFT code's in HSE06 by +0.012 eV (+0.2%).", "DD-RSH-CAM's share of exact exchange comes from the electronic permittivity in r²SCAN, and wasn't made self-consistent. Fitted to the screening in the random-phase approximation on r²SCAN's bands, its inverse range is 1.45 Å⁻¹.", "The search can still miss a lower structure. In 91 settled defects of a random sample, twelve further random starting structures at each charge that they held lowered the least energy at some Fermi level by over 0.1 eV in 11, in r²SCAN's first supercell. The median of those falls was 0.4 eV (17% of the gap), and the largest 1.9 eV. Counting unstable charges too, 27 of 424 states fell by over 0.1 eV. This record's values include no such further random structures.", "To scale any error here, 0.1 eV is 1.6% of this crystal's gap in HSE06. The tests and other runs of ours that the methods' notes cite mostly used earlier builds of the programs."], "on r²SCAN": ["Aligned by the mean electrostatic potential, HSE06's valence-band top lies 0.83 eV below r²SCAN's, and its conduction-band bottom 0.31 eV above r²SCAN's, whose gap is 5.12 eV with the supercell's settings. Unless it is said below, a deep level stays put while those edges move, so its depth changes by that edge's shift.", "With r²SCAN, VASP also relaxed the states that are stable or nearly so in a larger supercell, of 160 atoms whose images lie 12.0 Å apart, and corrected them likewise. That changed their energies by +0.01 eV at −1 with the hole trapped and −0.03 eV at −2. The results include those changes, while the structures and the relaxation that follows a capture are the first cell's. Any other charge takes the change of the nearest one that was repeated without a trapped carrier. Counting from the valence-band top, the first cell alone gave (0/−1) not settled; (−1/−2) at 2.13 eV.", "The level (0/−1) isn't given: a further hole may well be held like the one before it, but this method can't show how deeply. At the level (−1/−2) the hole is localised on a single O (one with 2 Al, 1 Na and 1 Y neighbours). Its energy is taken from the orbital that it empties, in the distorted cell with that orbital filled, since r²SCAN would spread it out, and moves with the valence-band top from r²SCAN to HSE06. It isn't known whether the defect can turn positive.", "At a charge of −2, it has 8 O at 2.40 to 2.58 Å, where Y had 8 O at 2.31 to 2.44 Å. At a charge of −1 the defect has the localised hole. 76% of its orbital is on one O. The O's 2 bonds to Al, of 1.75 to 1.88 Å, lengthen by between 0.07 and 0.12 Å, its bond to Y, of 2.34 Å, lengthens by 0.19 Å, and its bond to Na, of 2.40 Å, lengthens by 0.12 Å.", "At a charge of −1 the defect can capture an electron from the conduction-band bottom, which frees 4.16 eV. The atoms then move, by 2.0 amu^½ Å in mass-weighted distance, and give 1.26 eV to phonons, so the emission peaks at 2.90 eV. Of that relaxation, 0.41 eV is the correction for the cell's size, mostly for the ions' polarisation beyond it. The motion and its forces are only those within the cell. By the forces that set off that motion, the phonons' mean energy is 67 meV, and so the Huang–Rhys factor is 19. That makes the band 0.69 eV wide at half its height in the cold, and 0.74 eV at 300 K. The two states' parabolas cross 1.7 eV up, which is the classical barrier to capture without light. Any error in HSE06's gap passes into these energies. Stiff modes rule the phonons' mean energy, so the Huang–Rhys factor is a lower bound. The electron is taken from its band's edge, though by this method it first traps itself in this crystal, by perhaps 0.25 eV, which would lower the zero-phonon line by as much. In our tests of an earlier version of this method in GaN, emission peaks were 0.15 to 0.9 eV too low, or 4 to 26% of its gap.", "These further numbers aren't settled. States at a charge of +2 and 0 aren't counted, since this method can't put a further, loosely held hole on the same footing as the trapped first one. If they are counted, then by r²SCAN's own states, at +4, +3, +2, +1, 0, −1 and −2, without the trapped one, (+2/0) lies 0.44 eV above the valence-band top, and (0/−1) lies 1.26 eV above the valence-band top.", "By this method a hole also traps itself in the perfect crystal, by 0.66 eV, so no more than the rest of its depth binds it to the defect.", "These numbers aren't settled, and are only for information. With the Fermi level at the valence-band top, the formation energy came out at 4.58 eV or less at a charge of 0. A bound isn't a run's energy, but that of the next charge with a weakly bound carrier added.", "O₂ is taken as no richer than at 1000 K and 1 bar, and all else is at 0 K. With the Fermi level less than 2.82 eV below the conduction-band bottom its energy is below zero, so it would form until it had pushed the Fermi level back.", "HSE06 often makes so wide a gap too narrow, by a few tenths of an eV or, in the widest, by over 2 eV, so levels may lie further from one edge or both than is given, and one just inside the true gap may be missed. The edges' error also passes into the formation energies of charged states, and of those with a shallow or localised carrier.", "The chemical potentials rest on energies at 0 K in r²SCAN, by our DFT code, of the elements, the host and any competing phases, each relaxed within its symmetry and searched for lower magnetic states in small cells. Those phases were picked from lists of known and predicted crystals by earlier calculations and learned potentials' estimates, so one may have been missed. Unmeasured cells that seem to be only the host with a little of the guest weren't counted."], "on HSE06": ["Our DFT code then relaxed the perfect cell and nine of the defect's structures in HSE06, on the same lattice. The perfect cell's atoms moved by up to 0.01 Å, which gained 0.02 eV, and the defect's structures were given the same moves beforehand. The valence-band top and the gap of 6.28 eV are HSE06's by our DFT code for the crystal's own cell, whose atoms were relaxed likewise, but on a k-mesh and with its symmetry kept. That widened the gap by 0.03 eV.", "At each structure's end our DFT code searched for a lower electronic state, with the net spin free. The atoms were held in that search, so it can miss a state that is lower only once they have moved. For the states that count it found none more than 0.03 eV lower.", "At a charge of 0 the defect was also relaxed from this hybrid's state at a charge of −1, with a further hole put on another O nearby, which gave the state that counts, whose gain on relaxing is from there. It takes the larger supercell's change at −1, whatever is said of its own charge.", "With r²SCAN, VASP also relaxed the states that are stable or nearly so in a larger supercell, of 160 atoms whose images lie 12.0 Å apart, and corrected them likewise. That changed their energies by +0.01 eV at −1 and −0.03 eV at −2. HSE06 wasn't run in that cell, and its energies at those charges are given the same changes. Any other charge takes the change of the nearest one that was repeated without a trapped carrier. Where its own hole is spread and not trapped, that state takes the change of the one without it.", "As the Fermi level rises through the gap, the defect's charge goes from +2 to +1, then 0, then −1, then −2. (+2/+1) lies 0.35 eV above the valence-band top and 5.94 eV below the conduction-band bottom. (+1/0) lies 0.76 eV above the valence-band top and 5.52 eV below the conduction-band bottom. (0/−1) lies 1.09 eV above the valence-band top and 5.20 eV below the conduction-band bottom. (−1/−2) lies 1.36 eV above the valence-band top and 4.93 eV below the conduction-band bottom.", "Counting from the valence-band top, the study from r²SCAN's energies, in HSE06's gap of 6.25 eV on r²SCAN's structure, has (0/−1) not settled; (−1/−2) at 2.09 eV. That study's energy at a charge of −1 isn't plain r²SCAN's, whose self-interaction tends to spread a carrier. The trapped hole's energy is taken from its orbital, as calculated in the same structure without that carrier.", "At a charge of −2, it has 8 O at 2.39 to 2.58 Å, where Y had 8 O at 2.30 to 2.44 Å. At a charge of −1, with one unpaired electron and 73% of the atoms' spin on one O, it has 8 O at 2.34 to 2.61 Å, where Y had 8 O at 2.30 to 2.44 Å. At a charge of 0, with two unpaired electrons and 73% of the atoms' spin on two O, it has 8 O at 2.32 to 2.63 Å, where Y had 8 O at 2.30 to 2.44 Å. At a charge of +1, with one unpaired electron and 75% of the atoms' spin on one O, it has 8 O at 2.29 to 2.49 Å, where Y had 8 O at 2.30 to 2.44 Å, and lies 0.3 Å off the site, and 2 O atoms have moved 0.8 Å off their sites, and two O have formed a bond of 1.47 Å. At a charge of +2, with two unpaired electrons and 76% of the atoms' spin on two O, it has 8 O at 2.35 to 2.45 Å, where Y had 8 O at 2.30 to 2.44 Å, and 2 O atoms have moved 0.7 to 0.8 Å off their sites, and two O have formed a bond of 1.47 Å.", "The defect's own relaxation in HSE06 gained 0.28 eV at +4, 0.31 eV at +3, 0.38 eV at +2, 0.36 eV at +1, 0.30 eV at 0, 0.02 eV at −1 and 0.00 eV at −2. With self-interaction taken out, the study in r²SCAN traps a hole 2.09 eV from the valence-band top, at a charge of −1. Methods can differ by half an eV or more on such a carrier, even on one structure.", "At a charge of −1 the defect can capture an electron from the conduction-band bottom, which frees 4.93 eV. The atoms then move, by 2.2 amu^½ Å in mass-weighted distance, and give 1.30 eV to phonons, so the emission peaks at 3.63 eV. Of that relaxation, 0.39 eV is the correction for the cell's size, mostly for the ions' polarisation beyond it. The motion and its forces are only those within the cell. By the forces that set off that motion, the phonons' mean energy is 67 meV, and so the Huang–Rhys factor is 19. That makes the band 0.69 eV wide at half its height in the cold, and 0.75 eV at 300 K. The two states' parabolas cross 2.5 eV up, which is the classical barrier to capture without light. Any error in HSE06's gap passes into these energies. Stiff modes rule the phonons' mean energy, so the Huang–Rhys factor is a lower bound. This hybrid's light, as it's calculated here, wasn't checked against measurement.", "HSE06 often makes so wide a gap too narrow, by a few tenths of an eV or, in the widest, by over 2 eV, so levels may lie further from one edge or both than is given, and one just inside the true gap may be missed.", "The search can miss holes that are trapped on separate anions, and the hybrid was given a further start for them only where its notes say so, on one choice of atoms. So a state with several holes may lie lower than any here, by some tenths of an eV or more, which would move or add levels on the valence band's side.", "A further hole began with its spin parallel to the others. "], "on DD-RSH-CAM": ["Our DFT code then relaxed the perfect cell and nine of the defect's structures in DD-RSH-CAM, on the same lattice. The perfect cell's atoms moved by up to 0.02 Å, which gained 0.08 eV, and the defect's structures were given the same moves beforehand. The valence-band top and the gap of 8.08 eV are DD-RSH-CAM's by our DFT code for the crystal's own cell, whose atoms were relaxed likewise, but on a k-mesh and with its symmetry kept. That widened the gap by 0.01 eV. DD-RSH-CAM's share of exact exchange falls from 100% at short range to 29% at long range, which is the inverse of the crystal's electronic permittivity, and is half way between at 0.3 Å.", "At a charge of +3, some of the holes are in a bond between the host's own O atoms. In DD-RSH-CAM the lowest such bond that we found in the perfect crystal, calculated likewise, has its own level (+2/0) 1.56 eV above the valence-band top. The defect's state in DD-RSH-CAM lies 0.29 eV higher than it would with such holes in such bonds far away (by that bond's energy in the first supercell), so that method counts no charge from +3 up. Whether a charge more positive than +2 is stable isn't known.", "At each structure's end our DFT code searched for a lower electronic state, with the net spin free. The atoms were held in that search, so it can miss a state that is lower only once they have moved. For the states that count it found none more than 0.03 eV lower.", "At a charge of +1 the defect was also relaxed from this hybrid's state at a charge of 0, with a further hole put on another O nearby, which gave the state that counts, whose gain on relaxing is from there. It takes the larger supercell's change at 0, whatever is said of its own charge.", "With r²SCAN, VASP also relaxed the states that are stable or nearly so in a larger supercell, of 160 atoms whose images lie 12.0 Å apart, and corrected them likewise. That changed their energies by +0.01 eV at −1 and −0.03 eV at −2. DD-RSH-CAM wasn't run in that cell, and its energies at those charges are given the same changes. Any other charge takes the change of the nearest one that was repeated without a trapped carrier. Where its own hole is spread and not trapped, that state takes the change of the one without it.", "As the Fermi level rises through the gap, the defect's charge seems to go from +4 to +3, then +2, then +1, then 0, then −1, then −2. (+4/+3) isn't settled, and came out 1.02 eV above the valence-band top and 7.06 eV below the conduction-band bottom. (+3/+2) isn't settled, and came out 1.19 eV above the valence-band top and 6.89 eV below the conduction-band bottom. (+2/+1) lies 1.69 eV above the valence-band top and 6.39 eV below the conduction-band bottom. (+1/0) lies 1.79 eV above the valence-band top and 6.29 eV below the conduction-band bottom. (0/−1) lies 2.51 eV above the valence-band top and 5.57 eV below the conduction-band bottom. (−1/−2) lies 2.79 eV above the valence-band top and 5.29 eV below the conduction-band bottom.", "Counting from the valence-band top, the study from r²SCAN's energies, in HSE06's gap of 6.3 eV, has (0/−1) not settled; (−1/−2) at 2.09 eV. That puts (−1/−2) 4.16 eV below HSE06's conduction-band bottom. That study's energy at a charge of −1 isn't plain r²SCAN's, whose self-interaction tends to spread a carrier. The trapped hole's energy is taken from its orbital, as calculated in the same structure without that carrier.", "At a charge of −2, it has 8 O at 2.39 to 2.61 Å, where Y had 8 O at 2.30 to 2.46 Å. At a charge of −1, with one unpaired electron and 84% of the atoms' spin on one O, it has 8 O at 2.31 to 2.66 Å, where Y had 8 O at 2.30 to 2.46 Å. At a charge of 0, with two unpaired electrons and 84% of the atoms' spin on two O, it has 8 O at 2.32 to 2.66 Å, where Y had 8 O at 2.30 to 2.46 Å. At a charge of +1, with three unpaired electrons and 84% of the atoms' spin on three O, it has 7 O at 2.32 to 2.59 Å, where Y had 8 O at 2.30 to 2.46 Å (of which 1 O is now 2.88 Å away). At a charge of +2, with two unpaired electrons and 86% of the atoms' spin on two O, it has 8 O at 2.38 to 2.44 Å, where Y had 8 O at 2.30 to 2.46 Å, and 2 O atoms have moved 0.8 Å off their sites, and two O have formed a bond of 1.45 Å.", "The defect's own relaxation in DD-RSH-CAM gained 0.75 eV at +4, 0.92 eV at +3, 1.05 eV at +2, 0.36 eV at +1, 0.98 eV at 0, 0.81 eV at −1 and 0.01 eV at −2. With self-interaction taken out, the study in r²SCAN traps a hole 2.09 eV from the valence-band top, at a charge of −1. Methods can differ by half an eV or more on such a carrier, even on one structure.", "At a charge of −1 the defect can capture an electron from the conduction-band bottom, which frees 5.29 eV. The atoms then move, by 2.5 amu^½ Å in mass-weighted distance, and give 1.57 eV to phonons, so the emission peaks at 3.72 eV. Of that relaxation, 0.40 eV is the correction for the cell's size, mostly for the ions' polarisation beyond it. The motion and its forces are only those within the cell. By the forces that set off that motion, the phonons' mean energy is 67 meV, and so the Huang–Rhys factor is 23. That makes the band 0.77 eV wide at half its height in the cold, and 0.82 eV at 300 K. The two states' parabolas cross 2.2 eV up, which is the classical barrier to capture without light. Any error in DD-RSH-CAM's gap passes into these energies. Stiff modes rule the phonons' mean energy, so the Huang–Rhys factor is a lower bound. This hybrid's light, as it's calculated here, wasn't checked against measurement.", "The charge +1 is stable by only 0.05 eV, which is within this method's error, so it may not be stable at all. In our tests on oxides of Zn, Cd or main-group metals, DD-RSH-CAM's gap was usually wider than the measured one, in nine of them by 0.7 eV on average. So this gap may be too wide, and levels may lie nearer one edge or both than is given.", "The search can miss holes that are trapped on separate anions, and the hybrid was given a further start for them only where its notes say so, on one choice of atoms. So a state with several holes may lie lower than any here, by some tenths of an eV or more, which would move or add levels on the valence band's side.", "At a charge of +2, some of the holes are in a bond between the host's own O atoms. In DD-RSH-CAM the lowest such bond that we found in the perfect crystal, calculated likewise, has its own level (+2/0) 1.56 eV above the valence-band top. To move two of the defect's holes into one far away would cost 0.31 eV at +2 (by that bond's energy in the first supercell).", "A further hole began with its spin parallel to the others. "]}, "run_times": ["HSE06 single point, with a search for lower states, in our DFT code, 2 runs (80 atoms): 193 to 690 s each on 8 vCPUs (Intel Xeon).", "HSE06 relaxation, with a search for lower states, in our DFT code, 10 runs (80 atoms): 240 to 3,223 s each on 8 vCPUs (AMD EPYC, Intel Xeon).", "HSE06 band edges of the host in our DFT code (80 atoms): 66 s on 16 vCPUs (AMD EPYC).", "HSE06 relaxation of the host's own cell in our DFT code (80 atoms): 94 s on 8 vCPUs (AMD EPYC).", "HSE06 band edges of the host in our DFT code (80 atoms): 434 s on 8 vCPUs (Intel Xeon).", "DD-RSH-CAM single point, with a search for lower states, in our DFT code, 2 runs (80 atoms): 285 to 565 s each on 8 vCPUs (Intel Xeon).", "DD-RSH-CAM relaxation, with a search for lower states, in our DFT code, 10 runs (80 atoms): 356 to 6,295 s each on 8 vCPUs (AMD EPYC, Intel Xeon).", "DD-RSH-CAM band edges of the host in our DFT code (80 atoms): 80 s on 16 vCPUs (AMD EPYC).", "DD-RSH-CAM relaxation of the host's own cell in our DFT code (80 atoms): 570 s on 8 vCPUs (Intel Xeon).", "DD-RSH-CAM band edges of the host in our DFT code (80 atoms): 540 s on 8 vCPUs (Intel Xeon).", "HSE06 single point of a reference in our DFT code, 2 runs (1 to 2 atoms): 18 to 32 s each on 8 vCPUs (AMD EPYC).", "r²SCAN single point, with a search for lower states, in our DFT code, 3 runs (80 atoms): 33 to 112 s each on 8 vCPUs (AMD EPYC, Intel Xeon).", "r²SCAN single point of a reference in our DFT code, 2 runs (1 to 2 atoms): 4 to 11 s each on 8 vCPUs (AMD EPYC, Intel Xeon)."]}